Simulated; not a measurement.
{"formula": "La2SnS5", "space_group": "Pbam", "property": "point defect", "of": {"defect": "Al on Sn's site"}, "method": {"name": "r²SCAN supercell at one k-point, searched from several starting structures in PBEsol, corrected for its size, and set against HSE06's band edges", "program": "VASP 6.6.1, with our DFT code for the band edges and the permittivity, and pydefect 0.10.1 for the correction", "known_error": "Twenty-four acceptors' levels were 0.26 eV from measured ones on average, and mostly too deep; formation energies were 0.5 eV off for Schottky and Frenkel pairs, nearly all in halides, and a like calculation of neutral oxygen vacancies was 0.8 eV off."}, "notes": ["Only the nearest neighbours are listed, so longer bonds may be left out."], "caution": "Some of these results are doubtful; see the notes after them.", "values": {"host_band_gap_eV": 0.59, "stable_charges": [0, -1], "further_charges_may_be_stable": true, "transition_levels": [{"charges": "0/-1", "above_valence_band_eV": null, "below_conduction_band_eV": null}], "formation_energy_with_fermi_level_at_valence_band_top_eV": {"+1": 1.25, "0": null, "-1": 1.24}, "formation_energy_with_fermi_level_in_mid_gap_eV": 0.94, "growth_for_these_energies": {"favours_the_defect": "most", "chemical_potentials_from_elements_at_0_K_eV": {"Al": -3.11, "Sn": -1.26}, "in_equilibrium_with": ["solid SnS₂ from the Materials Project", "solid LaS₂ from the Materials Project", "solid La₉Al₅S₂₁ from the Materials Project"]}}, "structure": {"cell": {"a": 7.978, "b": 11.352, "c": 4.024}, "sites": [["La", "4g", 0.0742, 0.3312, 0], ["Sn", "2b", 0, 0, 0.5], ["S", "2d", 0, 0.5, 0.5], ["S", "4g", 0.1867, 0.0697, 0], ["S", "4h", 0.1431, 0.7987, 0.5]], "relaxed_in": "r²SCAN", "starting_structure": "a calculated one from the Materials Project"}, "ground_state": {"method": "r²SCAN", "program": "our DFT code", "energy_above_hull_meV_per_atom": 0, "magnetic_order": "none"}, "notes_on_the_results": {"notes": ["Charges from +1 to −1 were calculated, in a supercell of 64 atoms whose images lie 11.3 Å apart. There, at one mean-value k-point, away from Γ, VASP relaxed ten defect structures with PBEsol, and then, with r²SCAN, the best at each charge that the defect held. A relaxation stops, often at its first step in the second functional, once it is predicted to gain under 4 meV more in the first or 8 meV in the second, and that gain is counted. One that runs out of steps may have up to 50 meV left. The size correction (after Kumagai and Oba) uses a static permittivity of 22 to 27 by axis, from our DFT code's perturbation theory with r²SCAN. That functional gives this crystal a direct gap of only 0.31 eV, so the permittivity is a rough one, from a coarse k-mesh that avoids the points of high symmetry.", "Aligned by the mean electrostatic potential, HSE06's valence-band top lies 0.30 eV below r²SCAN's, and its conduction-band bottom 0.08 eV above r²SCAN's, whose gap is 0.21 eV with the supercell's settings. These values leave out spin–orbit coupling, which hardly changes the ground state's gap. Unless it is said below, a deep level stays put while those edges move, so its depth changes by that edge's shift.", "The level (0/−1) isn't settled: at a charge of 0, the search for a trapped hole found only one that has at most a quarter of its orbital on any one atom, and whose depth this method can't give. It isn't known whether the defect can turn positive.", "At a charge of −1, it has 6 S at 2.42 to 2.53 Å, where Sn had 6 S at 2.55 to 2.63 Å.", "At a charge of +1 it or the atoms near it can rearrange, but the best such structure that was found misses being stable by 0.03 eV where it comes nearest: it has 4 S at 2.23 to 2.26 Å, where Sn had 6 S at 2.55 to 2.63 Å (of which 2 S are now 3.16 to 3.50 Å away), and lies 0.8 Å off the site, and one S atom has moved 1.6 Å towards the defect's site, and two S have formed a bond of 2.08 Å.", "These further numbers aren't settled. A state at a charge of 0 isn't counted, since a carrier might trap itself more deeply. If it is counted, then by r²SCAN's own states, at +1, 0 and −1, (0/−1) lies 1.13 eV inside the valence band. A carrier in a wide orbital is counted from its band edge there, and moves with it from r²SCAN to HSE06. The energy of an electron in a wide orbital depends on the cell. At its one k-point, the perfect crystal's lowest empty level lies 0.66 eV above the conduction-band bottom. At a charge of 0 the search for a trapped hole found one that is bound by 0.12 eV, but only 15% of it lies on its leading atom. The distortion that traps the hole costs 0.45 eV, so that its light would peak at 0.03 eV.", "These numbers aren't settled, and are only for information. With the Fermi level at the valence-band top, the formation energy came out at 1.23 eV or less at a charge of 0. A bound isn't a run's energy, but that of the next charge with a weakly bound carrier added.", "The remaining notes are on the crystal's structure and ground state.", "In r²SCAN, a gap as narrow as this crystal's is often half the real one, or less."]}, "run_times": {"this_property": ["Our DFT code, r²SCAN single point (16 atoms, 24 k-points): 13 s on 4 vCPUs (AMD EPYC).", "Our DFT code, HSE06 single point with band energies, 2 runs (16 atoms, 48 k-points): 2.0 min (bands at 1 k-point) and 2.6 min (bands at 4 k-points) on 32 vCPUs (AMD EPYC).", "Our DFT code, r²SCAN single point with band energies (16 atoms, 72 k-points, bands at 4 k-points): 24 s on 4 vCPUs (AMD EPYC).", "Our DFT code, r²SCAN DFPT permittivity and Born charges with their ground state (16 atoms, 30 k-points): 2.5 min on 16 vCPUs (AMD EPYC).", "Our DFT code, r²SCAN DFPT Γ-point phonons with their ground state (16 atoms, 30 k-points): 21 min on 16 vCPUs (AMD EPYC).", "pydefect, finite-size charge corrections, 12 runs: 2 to 3 s each on 4 vCPUs (AMD EPYC), summing to 31 s.", "Its runs, timed or not, include those on the perfect crystal, and any on an element, but not those behind its hull of competing phases."]}}